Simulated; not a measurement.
{"formula": "MgGa2O4", "space_group": "Imma", "property": "point defect", "of": {"defect": "Mg on Ga's site", "site": ["Ga", "4a", 0, 0, 0]}, "method": {"name": "DD-RSH-CAM supercell at one k-point, with the atoms held where r²SCAN left them after a search in PBEsol, and corrected for its size", "program": "VASP 6.6.1, with our DFT code for the band gap and the permittivities, and pydefect 0.10.1 for the correction"}, "notes": ["Charges from +1 to −1 were calculated, in a supercell of 84 atoms whose images lie 10.1 Å apart. There, at one mean-value k-point, away from Γ, VASP relaxed nine defect structures with PBEsol, and then, with r²SCAN, the best at each charge that the defect held. A relaxation stops, often at its first step in the second functional, once it is predicted to gain under 4 meV more in the first or 8 meV in the second, and that gain is counted. One that runs out of steps may have up to 50 meV left. The size correction (after Kumagai and Oba) uses a static permittivity of 9.1 to 10.5 by axis. Of two sites it is on the one that is lowest at a charge of −1, by 0.19 eV in PBEsol. Its other charges were started only there, and on another site its levels may differ.", "Only the nearest neighbours are listed, so longer bonds may be left out.", "In our tests on nine oxides of Zn, Cd or main-group metals, DD-RSH-CAM's gap was always wider than the measured one, by 0.7 eV on average. So this gap may be too wide, and levels may lie nearer one edge or both than is given.", "The remaining notes are on the crystal's structure and ground state.", "The gap in r²SCAN is typically 20 to 30% too narrow, by our tests."], "caution": "Some of these results are doubtful; see the notes after them.", "values": {"host_band_gap_eV": 6.13, "stable_charges": [0, -1], "further_charges_may_be_stable": true, "transition_levels": [{"charges": "0/-1", "above_valence_band_eV": 2.01, "below_conduction_band_eV": 4.12}]}, "structure": {"cell": {"a": 5.814, "b": 5.898, "c": 8.241}, "sites": [["Mg", "4c", 0.25, 0.25, 0.25], ["Ga", "4a", 0, 0, 0], ["Ga", "4e", 0, 0.25, 0.6347], ["O", "8h", 0, 0.009, 0.2375], ["O", "8i", 0.2359, 0.25, 0.0003]], "relaxed_in": "r²SCAN", "starting_structure": "a calculated one from the Materials Project"}, "ground_state": {"method": "r²SCAN", "program": "our DFT code", "energy_above_hull_meV_per_atom": 6, "magnetic_order": "none"}, "notes_on_the_results": {"notes": ["VASP then ran DD-RSH-CAM on three of the defect's structures and on the perfect cell, with the atoms held. Those are the states that were stable in r²SCAN or might become so, and the hybrid hasn't tested any other charge. The valence-band top is the perfect cell's highest level, moved by r²SCAN's step from its k-point to the true top, and the gap of 6.1 eV is DD-RSH-CAM's by our DFT code. DD-RSH-CAM's share of exact exchange falls from 100% at short range to 28% at long range, which is the inverse of the crystal's electronic permittivity, and is half way between at 0.3 Å.", "As the Fermi level rises through the gap, the defect's charge goes from 0 to −1. (0/−1) lies 2.01 eV above the valence-band top and 4.12 eV below the conduction-band bottom. No positive state was found to be stable in the gap (but no starting structure put a second hole into the first one's distortion).", "Counting from the valence-band top, the study from r²SCAN's energies, in HSE06's gap of 4.5 eV, has (0/−1) at 1.39 eV. That puts (0/−1) 3.16 eV below HSE06's conduction-band bottom. That study's energy at a charge of 0 isn't plain r²SCAN's, whose self-interaction tends to spread a carrier. The trapped hole's energy is taken from its orbital, as calculated in the same structure without that carrier.", "At a charge of −1, it has 6 O at 2.03 to 2.07 Å, where Ga had 6 O at 1.96 to 2.01 Å. At a charge of 0, with one unpaired electron and 80% of the atoms' spin on one O, it has 6 O at 1.98 to 2.12 Å, where Ga had 6 O at 1.96 to 2.01 Å.", "At a charge of 0, DD-RSH-CAM leaves a force of 0.7 eV/Å, net of any in the perfect cell, on an atom, so that state might gain up to some tenths of an eV by relaxing. With self-interaction taken out, the study in r²SCAN traps a hole 1.39 eV from the valence-band top, at a charge of 0. Methods can differ by half an eV or more on such a carrier, even on one structure.", "The remaining notes are on the crystal's structure and ground state.", "The crystal lies 6 meV per atom above another structure of this formula, one from OQMD in space group P4_122."], "on_the_method": {"known_error": "This sort of defect wasn't checked systematically, but donors' levels deeper than 0.1 eV were 0.4 eV from measured ones on average, and anion vacancies' 0.2 eV."}}, "run_times": {"this_property": ["Our DFT code, r²SCAN DFPT permittivity and Born charges with their ground state (14 atoms, 4×4×4 k-mesh, further k-points of its own for the field's response): 14 s on 16 vCPUs (AMD EPYC).", "Our DFT code, RPA@r²SCAN dielectric matrix at one q-point with its ground state (14 atoms, 4 k-points, 1,268 empty bands, 150 eV screening cutoff): 9 s on 16 vCPUs (AMD EPYC).", "Our DFT code, DD-RSH-CAM single point (14 atoms, 48 k-points): 24 s on 16 vCPUs (AMD EPYC).", "Our DFT code, DD-RSH-CAM's screened stand-in single point with band energies (14 atoms, 48 k-points, bands at 1 k-point): 27 s on 16 vCPUs (AMD EPYC).", "Our DFT code, r²SCAN single point (14 atoms, 4×4×4 k-mesh): 5 s on 4 vCPUs (Intel Xeon 6975P-C).", "Our DFT code, HSE06 single point with band energies (14 atoms, 48 k-points, bands at 1 k-point): 23 s on 16 vCPUs (AMD EPYC).", "Our DFT code, r²SCAN single point with band energies (14 atoms, 5×5×5 k-mesh, bands at 4 k-points): 8 s on 4 vCPUs (AMD EPYC).", "Our DFT code, r²SCAN DFPT Γ-point phonons, permittivity and Born charges with their ground state (14 atoms, 4×4×4 k-mesh, further k-points of its own for the field's response): 25 s on 16 vCPUs (AMD EPYC).", "pydefect, finite-size charge corrections, 15 runs: 2 to 3 s each on 4 vCPUs (AMD EPYC), summing to 36 s.", "Its runs, timed or not, include those on the perfect crystal, and the semilocal search for the defect's structures."]}}